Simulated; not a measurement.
{"formula": "Li2BeGeSe4", "space_group": "I-4", "property": "refractive index and optical absorption", "method": {"name": "r²SCAN by independent particles, moved to HSE06's gap, without excitons, local fields, phonons or spin–orbit coupling", "program": "dft", "known_error": "In our tests on 54 crystals with direct gaps over 1.2 eV, it missed the refractive index measured below the gap by 3% on average, while Abbe numbers were about a quarter too high, and absorption near the edge was often only half the measured."}, "notes": ["The onsets share the error of HSE06's gap. In our tests on 150 semiconductors to which it gave 1 to 4 eV, HSE06 missed the measured gap by 0.3 eV on average, and was up to about 1 eV too narrow in ionic ones.", "The remaining notes are on the crystal's structure and ground state.", "The gap in r²SCAN is typically 20 to 30% too narrow, by our tests."], "caution": "Some of these results are doubtful; see the notes after them.", "values": {"refractive_index_at_long_wavelengths": 2.35, "electronic_permittivity": 5.54, "refractive_index_at_589_nm": 2.5, "refractive_index_at_589_nm_by_polarisation": {"across c": 2.48, "along c": 2.53}, "birefringence_at_long_wavelengths": 0.028, "birefringence_at_589_nm": 0.047, "abbe_number": 11, "onset_of_direct_absorption_at_1_per_μm_eV": 3.28, "onset_above_band_gap_eV": 0.42, "onset_of_direct_absorption_at_10_per_μm_eV": 3.42, "direct_absorption_at_589_nm_per_μm": 0, "efficiency_of_an_ideal_solar_cell_0.5_μm_thick_by_direct_absorption_percent": 2.0}, "structure": {"cell": {"a": 5.821, "c": 10.22}, "sites": [["Li", "2a", 0, 0, 0], ["Li", "2c", 0, 0.5, 0.25], ["Be", "2b", 0, 0, 0.5], ["Ge", "2d", 0, 0.5, 0.75], ["Se", "8g", 0.2148, 0.2436, 0.6176]], "relaxed_in": "r²SCAN", "starting_structure": "a calculated one, made by putting other elements into a structure from the Materials Project or the Crystallography Open Database and relaxing it with the learned potential PET-OMat"}, "ground_state": {"method": "r²SCAN", "program": "dft", "energy_above_hull_meV_per_atom": 0, "magnetic_order": "none"}, "notes_on_the_results": {"notes": ["Every transition is moved up by 0.53 eV, which makes the least direct gap 3.23 eV, as in HSE06. The band gap in HSE06 is 2.86 eV, and without phonons nothing is absorbed between the two.", "The transition across r²SCAN's least direct gap, at Γ, is allowed: its Kane energy 2|p|²/m is 2.55 eV, as a mean over polarisations (0.00 across c and 7.6 along c).", "Some polarisation reaches 1 per μm at 3.25 eV, and at 3.34 eV all of them do, a spread of 0.09 eV. By axis, it is first reached at 3.34 eV across c and 3.25 eV along c.", "Up to 10 eV, the mean ε₂, smoothed by 0.1 eV, has peaks of 5.1 at 3.8 eV, 8.8 at 6.0 eV and 8.4 at 7.4 eV.", "Sunlight (AM1.5G) offers 2.6 mA/cm² above the band gap of 2.86 eV, of which a film 500 nm thick on a mirror, with no reflection at its front, absorbs 0.9 by direct transitions. With only the radiative loss of a perfect absorber with that gap, a film's efficiency would be 2.0%. With so indirect a gap a real film also absorbs with a phonon's help, as silicon does, and could be far more efficient.", "Spin–orbit coupling, which is left out, narrows the band gap by 0.08 eV, and may move the onsets by as much."]}, "run_times": {"this_property": ["HSE06 single point with band energies (8 atoms, 4×4×4 k-mesh, bands at 3 k-points): 24 s on 16 vCPUs (AMD EPYC).", "r²SCAN single point with independent-particle optics (8 atoms, 5×5×5 k-mesh, 77 bands, k·p interpolation between the k-points): 30 s on 4 vCPUs (Intel Xeon).", "r²SCAN single point with independent-particle optics (8 atoms, 5×5×5 k-mesh, 1 k-point for the optics, 16 empty bands): 15 s on 4 vCPUs (Intel Xeon).", "Together these used 9.4 vCPU-minutes."]}}